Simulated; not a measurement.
{"formula": "SrRhO3", "space_group": "I4/mcm", "property": "Bader charges", "method": {"name": "r²SCAN, with Bader's analysis of the density", "program": "our DFT code", "known_error": "In our tests on over 100 crystals, our DFT code's and VASP's mean charges of an element differed by 0.01 e in the median, and by about 0.3 e at most, in perchlorates, where our DFT code's match a calculation with all the electrons."}, "notes": ["A Bader charge is not an oxidation state: in a salt it's usually smaller, and in an alloy it also counts how the atoms share the space.", "Our own script averages the atoms' charges, and gives any maximum of the density on a bond between two like atoms of a non-metal or metalloid to those atoms.", "Electrons between the atoms, as in an electride, count as an atom's unless the density has a maximum there.", "The remaining notes are on the crystal's structure and ground state.", "Without a U, r²SCAN can turn an insulating oxide or halide with moments into a metal.", "r²SCAN can give a metal moments that are too large, or that the real one lacks, and can choose the wrong order."], "caution": "The crystal's structure or ground state is in some doubt; see the notes after the results.", "structure": {"cell": {"a": 5.528, "c": 7.928}, "sites": [["Sr", "4b", 0, 0.5, 0.25], ["Rh", "4c", 0, 0, 0], ["O", "4a", 0, 0, 0.25], ["O", "8h", 0.1938, 0.6938, 0]], "relaxed_in": "r²SCAN", "starting_structure": "a calculated one from the Materials Project"}, "values": {"mean_charges_e": {"Sr": 1.63, "Rh": 1.62, "O": -1.08}, "mean_basin_volumes_Å3": {"Sr": 15.3, "Rh": 10.6, "O": 11.6}}, "ground_state": {"method": "r²SCAN", "program": "our DFT code", "energy_above_hull_meV_per_atom": 33, "magnetic_order": "ferromagnetic"}, "notes_on_the_results": {"notes": ["The remaining notes are on the crystal's structure and ground state.", "The crystal lies 33 meV per atom above another structure of this formula, one built by analogy with a form of CaRhO₃, in space group Cmcm.", "The Rh ions lie on a symmetry axis and, by a rough count from the net moment, may have their d level partly filled, and no run started from a Jahn–Teller distortion that alternates from ion to ion. So r²SCAN could have missed a gap that needs such a distortion, or an order of the orbitals or charges.", "The ground state leaves out spin–orbit coupling, which is strong on Rh, and can change or remove the moments, and with them the order and any gap."]}, "run_times": {"this_property": ["Our DFT code, r²SCAN single point with Bader charges (10 atoms, 1,024 k-points, spin-polarised): 20 s on 16 vCPUs (Intel Xeon)."]}}